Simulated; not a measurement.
{"formula": "TlV(SeO4)2", "space_group": "C2/m", "property": "magnetic ground state among collinear orders", "method": {"name": "r²SCAN", "program": "dft", "known_error": "On insulators without a U in our tests, it told rightly whether a magnet has a net moment or is an antiferromagnet in 124 of 135, missed measured ordered moments by 0.4 μB on average, and gave an order to 9 of 22 that really have none. Its competing phases and elements may have used any of our builds. Put on one zero, their energies agreed within 0.13 meV per atom in nine of ten, but about one magnetic run in fifty ended in another state."}, "notes": ["The moments are spins alone, and a site's is that within a sphere whose radius is about 0.4 of its atom's shortest bond.", "The values with spin–orbit coupling rest on a further run, with no atom moved and the spins started along c. All the others leave it out."], "caution": "Some of these results are doubtful; see the notes after them.", "values": {"magnetic_order": "antiferromagnetic", "kind_of_order_is_decided_in_this_method": true, "net_moment_μB_per_formula_unit": 0.0, "site_moments_μB": {"V": [1.51, -1.51]}, "with_spin_orbit": {"sizes_of_spin_moments_μB": {"V": 1.51}}, "without_it_on_the_same_k_points": {"sizes_of_spin_moments_μB": {"V": 1.51}}, "list_of_orders": [{"order": "the ground state's order (spins opposed in all of the V–V pairs at 5.03 Å and none at 8.22 Å)", "energy_meV_per_magnetic_atom": -5.3}, {"order": "spins opposed in all of the V–V pairs at 5.03 Å and all at 8.22 Å", "energy_meV_per_magnetic_atom": -5.3}, {"order": "spins opposed in half of the V–V pairs at 5.03 Å and none at 8.22 Å", "energy_meV_per_magnetic_atom": -4.9}, {"order": "spins opposed in half of the V–V pairs at 5.03 Å and all at 8.22 Å", "energy_meV_per_magnetic_atom": -4.8}, {"order": "parallel spins", "energy_meV_per_magnetic_atom": 0}]}, "structure": {"cell": {"a": 8.48, "b": 5.409, "c": 8.219, "beta": 94.91}, "sites": [["Tl", "2a", 0, 0, 0], ["V", "2c", 0, 0, 0.5], ["Se", "4i", 0.3736, 0, 0.6918], ["O", "4i", 0.2376, 0, 0.5374], ["O", "4i", 0.3135, 0, 0.8733], ["O", "8j", 0.0088, 0.2546, 0.326]], "relaxed_in": "r²SCAN", "starting_structure": "a calculated one from the Alexandria database"}, "ground_state": {"method": "r²SCAN", "program": "dft", "energy_above_hull_meV_per_atom": 122}, "notes_on_the_results": {"notes": ["By their coarse meshes of k-points, the list's energies can be several meV off.", "Spins are opposed in all of the V–V pairs at 5.03 Å and in none at 5.41 Å. The spins form alternating (100) layers, 4.2 Å apart.", "This is the lowest state found from seven collinear starts. The list's distances and energies, per V, are from rougher runs with fewer k-points, on the structure relaxed from parallel spins. With the two compared states relaxed and with the full k-points, this state lies 5.4 meV per V below parallel spins. The list leaves out further states, from +0.1 up.", "Without a U, the gap in r²SCAN of a compound with moments on an open d shell can be several times too narrow."]}}